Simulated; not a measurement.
{"material": "amorphous Co₆₆Si₂₀B₁₄", "nominal_atomic_percent": {"B": 14.0, "Co": 66.0, "Si": 20.0}, "how_its_cells_were_made": "The learned potential PET-OMat-S 1.0 cooled 4 melts of about 100 atoms (starting temperature 2400 to 2600 K) at 67 to 70 K/ps, with its pressure corrected to DFT's, to 45% of their starting temperature, and then to 300 K in a few ps. VASP, in r²SCAN at one k-point, with collinear spin from a ferromagnetic start, then relaxed each glass's atoms and volume at 0 K. So fast a quench leaves more disorder than a real glass has, and the composition may really crystallise or unmix.", "cell": "Number 3 of 4. One cell's values scatter about the glass's.", "atoms_in_the_cell": {"B": 14, "Co": 66, "Si": 20}, "structure": {"method": "A learned potential's quench, relaxed in r²SCAN by VASP.", "cubic_cell_side_angstrom": 10.037, "positions_angstrom": {"B": [[8.59, 0.77, 2.27], [6.16, 7.13, 5.92], [9.16, 1.2, 3.84], [4.83, 3.94, 5.58], [8.72, 4.53, 4.12], [3.4, 3.04, 1.83], [9.87, 1.46, 6.88], [3.79, 5.17, 6.82], [7.98, 7.83, 0.83], [2.34, 4.14, 2.95], [5.96, 3.65, 8.59], [7.92, 1.09, 9.44], [4.21, 6.95, 2.36], [9.31, 7.85, 5.01]], "Co": [[6.43, 6.92, 8.79], [2.56, 2.24, 3.67], [3.35, 8.1, 4.36], [1.45, 9.06, 1.64], [4.57, 7.0, 7.25], [5.6, 7.66, 3.68], [9.78, 4.03, 8.78], [2.26, 6.51, 5.92], [4.74, 0.89, 6.89], [8.16, 6.91, 6.69], [8.34, 4.42, 6.25], [7.0, 1.24, 1.12], [2.08, 4.52, 7.74], [3.02, 8.68, 7.09], [8.7, 2.89, 2.73], [7.11, 9.14, 2.29], [0.72, 1.13, 5.02], [7.42, 8.58, 4.79], [6.97, 9.27, 9.7], [1.3, 2.23, 8.56], [7.68, 5.01, 2.36], [0.63, 1.16, 2.34], [7.29, 6.02, 4.66], [4.16, 8.84, 1.93], [9.45, 1.96, 0.36], [1.39, 3.28, 1.42], [7.03, 1.3, 3.62], [4.67, 1.5, 2.41], [4.32, 5.2, 8.88], [6.12, 1.54, 8.73], [0.98, 7.36, 3.56], [7.43, 3.41, 0.04], [8.53, 2.23, 5.37], [6.18, 7.05, 1.4], [9.28, 0.1, 8.44], [9.13, 9.53, 0.81], [8.17, 5.91, 0.24], [9.58, 9.3, 3.44], [6.44, 2.77, 6.67], [4.88, 2.0, 4.86], [4.64, 5.9, 5.09], [5.05, 9.15, 8.39], [6.7, 3.75, 4.46], [0.38, 5.12, 2.81], [6.0, 5.08, 6.91], [1.22, 5.54, 10.04], [8.76, 7.69, 8.86], [3.01, 8.96, 9.73], [0.93, 8.14, 9.3], [4.18, 3.18, 7.48], [0.34, 7.88, 7.0], [3.13, 0.27, 5.28], [9.94, 7.24, 1.27], [4.32, 3.85, 3.49], [3.73, 5.11, 1.35], [9.04, 9.73, 6.03], [8.45, 7.21, 3.03], [8.41, 2.37, 7.91], [2.83, 5.94, 3.5], [2.74, 4.17, 5.32], [5.17, 8.88, 5.89], [2.85, 1.38, 0.7], [4.91, 2.99, 0.29], [1.33, 0.13, 7.24], [0.46, 3.37, 6.4], [9.88, 5.92, 5.07]], "Si": [[2.26, 7.0, 1.48], [0.55, 3.25, 4.09], [7.74, 5.01, 8.33], [2.42, 2.12, 6.37], [2.46, 6.72, 8.31], [2.71, 0.14, 3.06], [6.84, 0.68, 5.8], [1.29, 8.91, 5.2], [1.02, 0.37, 9.87], [4.5, 7.31, 9.91], [5.25, 9.86, 3.82], [2.79, 3.63, 9.71], [7.13, 8.82, 7.37], [6.29, 3.11, 2.25], [5.62, 5.51, 3.01], [9.45, 4.27, 0.98], [4.94, 0.36, 0.41], [0.18, 5.68, 7.32], [5.99, 5.08, 0.36], [3.25, 0.88, 8.54]]}}, "density": {"method": "The volume that VASP's r²SCAN gave after the learned potential's quench.", "known_error": "Against 31 measured amorphous metals it was 3% high on average, and its root-mean-square error in a change was 9%.", "g_per_cm3": 7.56}}